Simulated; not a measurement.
{"series": "Permittivity and gap: anatase TiO₂ with n times 1 Te for Ti, in the lowest arrangement found, stress-free", "what_changes": "the share", "about": "These values are gathered from the members' own records, and the series may have further members that aren't given here. A pair of members is compared in the methods that have both. The methods disagree on it if two put it in opposite orders, each by more than any stated margin, and it's otherwise too close to tell if one is within that margin. Signs are counted likewise. A percentage is null where the mean size is within the margin. Agreement between methods doesn't show that they're right.", "quantities": [{"quantity": "1000 over the mean static permittivity", "methods_and_checks": [{"for": ["n = 0"], "about": "DFT in VASP at 0 K, in small ordered cells, from structures that the learned potential PET-MAD proposed. Each functional has its own relaxations. A ferroelectric cell's permittivity is that of one frozen domain. So a dopant or strain that makes it more polar can lower it here, and yet raise it at room temperature, by bringing the Curie point nearer. No such permittivity has a check against measurements. Of the checks against measurements that bear on such cells, r²SCAN+rVV10 passed 1 and missed 2, as the members' records say."}, {"for": ["n = 1 in 16 formula units, Ti₁₅TeO₃₂", "n = 1 in 8 formula units, Ti₇TeO₁₆"], "about": "DFT in VASP at 0 K, in small ordered cells, from structures that the learned potential PET-MAD proposed. Each functional has its own relaxations. A ferroelectric cell's permittivity is that of one frozen domain. So a dopant or strain that makes it more polar can lower it here, and yet raise it at room temperature, by bringing the Curie point nearer. No such permittivity has a check against measurements. Of the checks against measurements that bear on such cells, r²SCAN+rVV10 passed 1 and missed 3, as the members' records say. It missed the check of changes with doping and alloying. A doped cell is one arrangement in one shape of cell, either of which can decide the sign of a change."}], "members": [{"member": "n = 0", "r²SCAN+rVV10": 21.0, "PBEsol": 19.3, "LDA": 22.4}, {"member": "n = 1 in 16 formula units, Ti₁₅TeO₃₂", "note": "Its own record lists a doubt.", "r²SCAN+rVV10": 15.4, "PBEsol": 15.0, "LDA": 18.7}, {"member": "n = 1 in 8 formula units, Ti₇TeO₁₆", "note": "By formal charges, its ions' shifts give a polarisation in µC/cm² of 6.7 in r²SCAN+rVV10, 4.5 in PBEsol and 0 in the LDA. Its own record lists a doubt.", "r²SCAN+rVV10": 19.5, "PBEsol": 14.4, "LDA": 13.0}], "agreement": {"margin": 0.4, "all methods": {"on_each_member's_sign": {"agree": 3, "disagree": 0}, "on_each_pair's_order": {"agree": 2, "disagree": 1}}, "PBEsol against r²SCAN+rVV10": {"on_each_member's_sign": {"agree": 3, "disagree": 0}, "on_each_pair's_order": {"agree": 2, "disagree": 1}, "mean_difference": -2.4, "mean_absolute_difference_as_percent_of_the_mean_size": 12.9, "mean_absolute_difference_in_changes_between_members_as_percent_of_their_mean_size": 83.9}, "LDA against r²SCAN+rVV10": {"on_each_member's_sign": {"agree": 3, "disagree": 0}, "on_each_pair's_order": {"agree": 2, "disagree": 1}, "mean_difference": -0.6, "mean_absolute_difference_as_percent_of_the_mean_size": 20.0, "mean_absolute_difference_in_changes_between_members_as_percent_of_their_mean_size": 175.0}}}, {"quantity": "the permittivity between fields of ±1 MV/cm along the most polarisable axis", "methods_and_checks": [{"for": ["n = 0"], "about": "DFT in VASP at 0 K, in small ordered cells, from structures that the learned potential PET-MAD proposed. Each functional has its own relaxations. Of the checks against measurements that bear on such cells, r²SCAN+rVV10 passed none and missed 1, as the members' records say."}, {"for": ["n = 1 in 16 formula units, Ti₁₅TeO₃₂", "n = 1 in 8 formula units, Ti₇TeO₁₆"], "about": "DFT in VASP at 0 K, in small ordered cells, from structures that the learned potential PET-MAD proposed. Each functional has its own relaxations. Of the checks against measurements that bear on such cells, r²SCAN+rVV10 passed none and missed 1, as the members' records say. A doped cell is one arrangement in one shape of cell, either of which can decide the sign of a change."}], "members": [{"member": "n = 0", "r²SCAN+rVV10": 57.3, "PBEsol": 62.6, "LDA": 53.1}, {"member": "n = 1 in 16 formula units, Ti₁₅TeO₃₂", "note": "Its own record lists a doubt.", "r²SCAN+rVV10": 76.7, "PBEsol": 81.2, "LDA": 64.2}, {"member": "n = 1 in 8 formula units, Ti₇TeO₁₆", "note": "Its own record lists a doubt.", "r²SCAN+rVV10": 64.3, "PBEsol": 85.7, "LDA": 91.9}], "agreement": {"margin": 1.9, "all methods": {"on_each_member's_sign": {"agree": 3, "disagree": 0}, "on_each_pair's_order": {"agree": 2, "disagree": 1}}, "PBEsol against r²SCAN+rVV10": {"on_each_member's_sign": {"agree": 3, "disagree": 0}, "on_each_pair's_order": {"agree": 2, "disagree": 1}, "mean_difference": 10.4, "mean_absolute_difference_as_percent_of_the_mean_size": 15.7, "mean_absolute_difference_in_changes_between_members_as_percent_of_their_mean_size": 87.1}, "LDA against r²SCAN+rVV10": {"on_each_member's_sign": {"agree": 3, "disagree": 0}, "on_each_pair's_order": {"agree": 2, "disagree": 1}, "mean_difference": 3.63, "mean_absolute_difference_as_percent_of_the_mean_size": 22.3, "mean_absolute_difference_in_changes_between_members_as_percent_of_their_mean_size": 206.7}}}, {"quantity": "the gap, in eV", "methods_and_checks": [{"for": ["n = 0"], "about": "DFT in VASP at 0 K, in small ordered cells, from structures that the learned potential PET-MAD proposed. Each functional has its own relaxations, but for the hybrids and any G₀W₀, which are on the r²SCAN+rVV10 structures. Of the checks against measurements that bear on such cells, HSE06 passed 1 and missed none, as the members' records say."}, {"for": ["n = 1 in 16 formula units, Ti₁₅TeO₃₂", "n = 1 in 8 formula units, Ti₇TeO₁₆"], "about": "DFT in VASP at 0 K, in small ordered cells, from structures that the learned potential PET-MAD proposed. Each functional has its own relaxations, but for the hybrids and any G₀W₀, which are on the r²SCAN+rVV10 structures. Of the checks against measurements that bear on such cells, HSE06 passed 1 and missed none, as the members' records say. A doped cell is one arrangement in one shape of cell, either of which can decide the sign of a change."}], "members": [{"member": "n = 0", "r²SCAN+rVV10": 2.55, "PBEsol": 2.14, "LDA": 2.11, "HSE06": 3.69, "dielectric-dependent hybrid": 3.5, "G₀W₀": 3.91}, {"member": "n = 1 in 16 formula units, Ti₁₅TeO₃₂", "note": "Its own record lists a doubt.", "r²SCAN+rVV10": 0.84, "PBEsol": 0.67, "LDA": 0.56, "HSE06": 1.68, "dielectric-dependent hybrid": 1.64}, {"member": "n = 1 in 8 formula units, Ti₇TeO₁₆", "note": "Its own record lists a doubt.", "r²SCAN+rVV10": 1.13, "PBEsol": 0.8, "LDA": 0.55, "HSE06": 2.03, "dielectric-dependent hybrid": 1.98}], "agreement": {"margin": 0.02, "all methods": {"on_each_member's_sign": {"agree": 3, "disagree": 0}, "on_each_pair's_order": {"agree": 2, "disagree": 0, "too_close_to_tell": 1}}, "PBEsol against r²SCAN+rVV10": {"on_each_member's_sign": {"agree": 3, "disagree": 0}, "on_each_pair's_order": {"agree": 3, "disagree": 0}, "mean_difference": -0.303, "mean_absolute_difference_as_percent_of_the_mean_size": 20.1, "mean_absolute_difference_in_changes_between_members_as_percent_of_their_mean_size": 14.0}, "LDA against r²SCAN+rVV10": {"on_each_member's_sign": {"agree": 3, "disagree": 0}, "on_each_pair's_order": {"agree": 2, "disagree": 0, "too_close_to_tell": 1}, "mean_difference": -0.433, "mean_absolute_difference_as_percent_of_the_mean_size": 28.8, "mean_absolute_difference_in_changes_between_members_as_percent_of_their_mean_size": 17.5}, "HSE06 against r²SCAN+rVV10": {"on_each_member's_sign": {"agree": 3, "disagree": 0}, "on_each_pair's_order": {"agree": 3, "disagree": 0}, "mean_difference": 0.96, "mean_absolute_difference_as_percent_of_the_mean_size": 63.7, "mean_absolute_difference_in_changes_between_members_as_percent_of_their_mean_size": 17.5}, "dielectric-dependent hybrid against r²SCAN+rVV10": {"on_each_member's_sign": {"agree": 3, "disagree": 0}, "on_each_pair's_order": {"agree": 3, "disagree": 0}, "mean_difference": 0.867, "mean_absolute_difference_as_percent_of_the_mean_size": 57.5, "mean_absolute_difference_in_changes_between_members_as_percent_of_their_mean_size": 8.8}}}]}